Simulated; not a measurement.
{"formula": "Na2AgP2O7", "space_group": "C2/c", "property": "relaxed structure and formation energy", "method": {"name": "r²SCAN", "program": "dft", "known_error": "On oxides and halides in our tests, it missed measured formation enthalpies by 0.07 eV per atom and volumes by 1% on average. Its competing phases and elements may have used any of our builds. Put on one zero, their energies agreed within 0.13 meV per atom in nine of ten, but about one magnetic run in fifty ended in another state."}, "notes": ["A learned potential took the relaxation's first steps, and DFT finished it. No distortion of lower symmetry was looked for, except any that an order of spins or orbitals brings, so the crystal may be unstable against one.", "The hull is built from a list of measured and predicted phases of these elements, in the same method. Most of those were relaxed by a learned potential and then loosely by DFT, which in a few left the potential's cell as it was.", "In our tests the cohesive energies of 22 transition metals missed by 0.4 eV per atom on average, and a compound carries its elements' errors in proportion.", "A label such as O1 counts that element's sites, in the structure's order.", "The formation energy is relative to bcc Na, fcc Ag, black P (measured enthalpies usually start from red P or else from white P, which lies higher) and O₂ molecules.", "Our list of phases has no other structure of this formula, so none was compared.", "r²SCAN can choose the wrong magnetic order, or give one to a crystal that really has none."], "caution": "Some of these results are doubtful; see the notes after them.", "values": {"formation_energy_eV_per_atom": -2.062, "energy_above_hull_meV_per_atom": 0, "cohesive_energy_eV_per_atom": 4.7, "band_gap_eV": 0.96, "gap_is_direct": true, "least_direct_gap_eV": 0.96, "density_g_per_cm3": 3.4, "volume_Å3_per_atom": 13.36, "magnetic_order": "antiferromagnetic", "kind_of_order_is_decided_in_this_method": true, "net_moment_μB_per_formula_unit": 0.0, "dimensions_of_bonding": 3, "is_polar": false, "nearest_neighbours_Å": {"P–O": 1.5, "Ag–O": 2.1, "Na–O": 2.3}, "neighbours": {"Na": "6 O at 2.30 to 2.55 Å [1 more O at 3.15 Å]", "Ag": "4 O (2 at 2.10 and 2 at 2.17 Å) [AgO₄ square, angles 87 to 93°]", "P": "4 O at 1.50 to 1.62 Å", "O1": "2 P at 1.62 Å (128° apart)", "O2": "1 P at 1.53 Å, 1 Ag at 2.10 Å (P–O–Ag 120°) and 1 Na at 2.36 Å", "O3": "1 P at 1.54 Å, 1 Ag at 2.17 Å and 2 Na at 2.38 and 2.51 Å", "O4": "1 P at 1.50 Å and 3 Na (1 at 2.30, 1 at 2.34 and 1 at 2.55 Å)"}, "shortest_distances_of_other_pairs_Å": {"Na–Na": 3.16, "Na–Ag": 3.36}, "lowest_mixture_of_other_formulas": [{"formula": "NaPO3", "space_group": "P-1", "share_of_atoms": 0.486, "formation_energy_eV_per_atom": -2.407, "structure_is_from": "the Materials Project"}, {"formula": "Na5P3O10", "space_group": "C2/c", "share_of_atoms": 0.25, "formation_energy_eV_per_atom": -2.42, "structure_is_from": "the Materials Project"}, {"formula": "Ag3PO4", "space_group": "C2/c", "share_of_atoms": 0.222, "formation_energy_eV_per_atom": -1.234, "structure_is_by_analogy": true}, {"formula": "O2", "space_group": "C2/m", "share_of_atoms": 0.042, "formation_energy_eV_per_atom": -0.028, "structure_is_from": "the Materials Project"}], "energy_above_that_mixture_meV_per_atom": -12}, "structure": {"cell": {"a": 14.613, "b": 5.889, "c": 8.192, "beta": 114.56}, "sites": [["Na", "8f", 0.2327, 0.1319, 0.3021], ["Ag", "4a", 0, 0, 0], ["P", "8f", 0.1085, 0.3543, 0.8491], ["O", "4e", 0, 0.5246, 0.25], ["O", "8f", 0.1096, 0.2425, 0.0188], ["O", "8f", 0.1181, 0.1783, 0.7178], ["O", "8f", 0.1874, 0.4652, 0.3945]], "relaxed_in": "r²SCAN", "before_relaxation": {"source": "a calculated one from the Open Quantum Materials Database", "space_group": "C2/c", "cell": {"a": 14.536, "b": 5.89, "c": 8.037, "beta": 113.88}, "sites": [["Na", "8f", 0.2304, 0.1241, 0.3018], ["Ag", "4a", 0, 0, 0], ["P", "8f", 0.1092, 0.36, 0.847], ["O", "4e", 0, 0.5178, 0.25], ["O", "8f", 0.1113, 0.2421, 0.0194], ["O", "8f", 0.1203, 0.189, 0.7098], ["O", "8f", 0.1881, 0.4573, 0.3941]]}}, "notes_on_the_results": {"notes": ["Through its 6 O, Na shares edges with 3 Na, 1 Ag and 1 P, and corners with 2 Na (Na–O–Na 128°), 1 Ag and 4 P. Through its 4 O, Ag shares edges with 2 Na, and corners with 2 Na and 4 P. Through its 4 O, P shares an edge with 1 Na, and corners with 4 Na, 2 Ag and 1 P (P–O–P 128°).", "The Ag₃PO₄ in the mixture lies 12 meV per atom below a measured form, which is in space group P-43n (COD 1007043).", "The relaxed crystal is itself among the listed phases, one from OQMD.", "The band gap is direct, at the zone-boundary point k = (0.5, 0.5, −0.5). The conduction bands are as low at the zone-boundary point k = (1, 0, −0.5), to within 0.01 eV. Here k is in the reciprocal axes of the conventional cell.", "Without a U, the gap in r²SCAN of a compound with moments on an open d shell can be several times too narrow."]}, "run_times": {"relaxation_and_ground_state": ["The learned potential PET-MAD, first guess at the structure, which DFT may not use (24 atoms): 19 s on 4 vCPUs (AMD EPYC).", "r²SCAN single point, 15 runs (spin-polarised): from 6 s (24 atoms, 60 k-points, light settings) to 29 s (24 atoms, 192 k-points) on 16 vCPUs, summing to 4.2 min.", "r²SCAN single point (24 atoms, 60 k-points, light settings): 8 s on 4 vCPUs (AMD EPYC).", "r²SCAN relaxation (24 atoms, 60 k-points, spin-polarised, 6 steps): 21 s on 16 vCPUs (Intel Xeon).", "r²SCAN single point with band energies, 2 runs (24 atoms, 135 k-points, spin-polarised): 18 s (bands at 44 k-points) and 71 s (bands at 200 k-points) on 16 vCPUs.", "Together these used 99 vCPU-minutes."]}}